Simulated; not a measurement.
{"formula": "CmWN3", "space_group": "Ama2", "property": "electric field gradients and quadrupole couplings", "method": {"name": "r²SCAN", "program": "dft", "known_error": "In our tests on 74 crystals, none a known magnet or with a U, 83 quadrupole couplings lay typically 10% from the measured ones, but small ones can be far off, and in four salts with nearly degenerate d orbitals Fe's Mössbauer splittings were mostly 1.6 to 3 times too large."}, "notes": ["The gradients are for atoms at rest. Vzz is the tensor's principal value of largest size. A coupling is the size of eQVzz/h, for the isotope's tabulated quadrupole moment Q (Stone, IAEA, INDC(NDS)-0833, 2021). A site's number counts its element's sites in the structure's order.", "Spin–orbit coupling is left out, which can move the gradients at and beside Cm and W. In our tests it moved some heavy elements' by next to nothing, and Bi's in Bi₂Se₃ by over half.", "We haven't compared a gradient at W with measurement, so the known error doesn't cover it.", "The gradients are those of the magnetic state, whose order, uneven filling of the orbitals or slight distortion can give a site a gradient or an asymmetry that the structure's symmetry forbids. Where it makes a site's atoms differ, the largest is given. An NQR line leaves out the hyperfine field of that order, which would split it.", "The remaining notes are on the crystal's structure and ground state.", "Nearly all the compounds of Cm from which the hull is built are copies of like elements' compounds, so a missing competing phase is likelier than usual.", "The gap in r²SCAN is typically 20 to 30% too narrow, by our tests.", "With spin–orbit coupling a gap in r²SCAN is usually too narrow, so it needn't be nearer the real one than the gap without.", "r²SCAN can choose the wrong magnetic order, or give one to a crystal that really has none."], "caution": "The crystal's structure or ground state is in some doubt; see the notes after the results.", "values": {"sites": {"Cm": {"Vzz_1e21_V_per_m2": null}, "W": {"Vzz_1e21_V_per_m2": 12.8, "asymmetry": 0.07}, "N1": {"Vzz_1e21_V_per_m2": -1.94, "asymmetry": 0.29, "Vzz_axis": "at 72° to its shortest bond (to W)", "isotope": "14N", "quadrupole_coupling_size_MHz": 0.961, "highest_NQR_line_MHz": 0.79}, "N2": {"Vzz_1e21_V_per_m2": 2.44, "asymmetry": 0.19, "Vzz_axis": "along a", "isotope": "14N", "quadrupole_coupling_size_MHz": 1.2, "highest_NQR_line_MHz": 0.962}, "N3": {"Vzz_1e21_V_per_m2": -2.47, "asymmetry": 0.0, "Vzz_axis": "towards a neighbouring W", "isotope": "14N", "quadrupole_coupling_size_MHz": 1.22, "highest_NQR_line_MHz": 0.916}}}, "structure": {"cell": {"a": 3.812, "b": 14.601, "c": 5.585}, "sites": [["Cm", "4b", 0.25, 0.1717, 0], ["W", "4b", 0.25, 0.4128, 0.0426], ["N", "4b", 0.25, 0.0548, 0.6197], ["N", "4b", 0.25, 0.3068, 0.2268], ["N", "4b", 0.25, 0.3786, 0.7332]], "relaxed_in": "r²SCAN", "starting_structure": "a guess, made by putting other elements into another crystal's structure, with its cell estimated from like compounds, by learned potentials and a fit to DFT's volumes"}, "ground_state": {"method": "r²SCAN", "program": "dft", "energy_above_hull_meV_per_atom": 19, "magnetic_order": "antiferromagnetic"}, "notes_on_the_results": {"notes": ["In 10²¹ V/m², Vzz comes out as +46.3 (asymmetry 0.67) at Cm. That isn't given as a value, since the f shell may be partly filled, and this calculation can't be relied on for which of its orbitals are filled.", "By Löwdin's projections, N1's p orbital along the axis of Vzz holds 1.49 electrons, and the two across it 1.39 each on average; N2's p orbital along the axis of Vzz holds 1.32 electrons, and the two across it 1.41 each on average; N3's p orbital along the axis of Vzz holds 1.36 electrons, and the two across it 1.37 each on average. These counts move charge from anions to cations, so they compare only between sites with like neighbours, and to about 0.03 electron. In our tests an imbalance of under 0.2 electron followed the gradient poorly.", "The remaining notes are on the crystal's structure and ground state.", "The crystal lies 19 meV per atom above another structure of this formula, one built by analogy with a form of YWN₃, in space group C2/c."]}, "run_times": {"this_property": ["r²SCAN single point with electric field gradients (20 atoms, 120 k-points, spin-polarised): 65 s on 16 vCPUs (Intel Xeon).", "r²SCAN single point (20 atoms, 120 k-points, spin-polarised): 64 s on 16 vCPUs (Intel Xeon).", "Together these used 34 vCPU-minutes."]}}